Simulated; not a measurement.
{"formula": "Na4NiTeO6", "space_group": "P-1", "property": "electronic permittivity and Born charges", "method": {"name": "HSE06 perturbation theory, with the ions held, on the structure from r²SCAN+U (U = 2.4 eV on Ni), in its magnetic order", "program": "dft", "known_error": "In our tests of HSE06 on 15 magnetic insulators, beside four in which it gave no value or didn't finish, the electronic permittivity was typically 6% from the measured one, and no crystal's mean error was much over 10%, except in two compounds of Eu, whose values were 20 and 51% too high."}, "notes": ["The indices and the reflectance, at normal incidence, hold well below the gap and above the vibrations, and the polarisability is by Clausius and Mossotti's relation. A single permittivity is a mean over directions, and the single index and the reflectance follow from the mean electronic permittivity. The principal indices are listed lowest first, and the birefringence is their spread.", "Tensors have x along a and y in the plane of a and b, and a Born tensor is that of the atom at its site's listed position, with a row for each direction of the field. An element's sites are numbered in the structure's order.", "The structure's stability wasn't tested in HSE06.", "The values leave out spin–orbit coupling.", "The remaining notes are on the crystal's structure and ground state.", "In our tests on oxides of divalent Mn or Ni, the gap in r²SCAN with a U was mostly too narrow, by up to 1.8 eV.", "r²SCAN+U can choose the wrong magnetic order, or give one to a crystal that really has none."], "caution": "The crystal's structure or ground state is in some doubt; see the notes after the results.", "structure": {"cell": {"a": 5.4, "b": 5.638, "c": 9.531, "alpha": 73.18, "beta": 89.73, "gamma": 80.6}, "sites": [["Na", "1a", 0, 0, 0], ["Na", "1f", 0.5, 0, 0.5], ["Na", "2i", 0.0072, 0.9938, 0.6568], ["Na", "2i", 0.2479, 0.4964, 0.9198], ["Na", "2i", 0.4802, 0.9944, 0.8307], ["Ni", "2i", 0.2499, 0.4973, 0.5827], ["Te", "2i", 0.2519, 0.5064, 0.2559], ["O", "2i", 0.0826, 0.287, 0.7678], ["O", "2i", 0.1272, 0.3041, 0.4441], ["O", "2i", 0.152, 0.288, 0.156], ["O", "2i", 0.3546, 0.7255, 0.08], ["O", "2i", 0.3747, 0.699, 0.3786], ["O", "2i", 0.4129, 0.7003, 0.6995]], "relaxed_in": "r²SCAN+U (U = 2.4 eV on Ni)", "starting_structure": "a measured one from the Crystallography Open Database"}, "values": {"electronic_permittivity": 3.02, "refractive_index": 1.74, "principal_refractive_indices": [1.661, 1.758, 1.792], "birefringence": 0.131, "reflectance_below_the_gap": 0.073, "electronic_polarisability_Å3_per_formula_unit": 13.2, "electronic_permittivity_tensor": [[3.21, 0.01, 0], [0.01, 2.79, 0.09], [0, 0.09, 3.06]], "born_charges_e": [{"site": "Na1", "mean": 1.17, "tensor": [[0.9, 0.08, 0.13], [0.07, 1.25, -0.03], [0.19, -0.11, 1.35]]}, {"site": "Na2", "mean": 1.06, "tensor": [[0.92, 0.01, 0.12], [0.02, 1.39, -0.11], [0.09, -0.04, 0.87]]}, {"site": "Na3", "mean": 1.09, "tensor": [[1.05, -0.04, -0.08], [-0.02, 1.36, -0.14], [-0.04, -0.1, 0.86]]}, {"site": "Na4", "mean": 1.02, "tensor": [[1.06, -0.02, 0.02], [0, 0.73, 0.18], [0.01, 0.15, 1.26]]}, {"site": "Na5", "mean": 1.15, "tensor": [[1.04, -0.01, -0.06], [-0.04, 1.29, -0.09], [-0.1, -0.12, 1.12]]}, {"site": "Ni", "mean": 1.77, "tensor": [[2.44, 0.09, -0.04], [0.05, 1.07, 0.25], [-0.02, 0.26, 1.82]]}, {"site": "Te", "mean": 4.43, "tensor": [[4.94, -0.06, -0.01], [-0.02, 3.69, 0.27], [-0.03, 0.28, 4.66]]}, {"site": "O1", "mean": -1.78, "tensor": [[-2.2, 0.34, 0.19], [0.33, -1.49, 0.12], [0.12, 0.13, -1.64]]}, {"site": "O2", "mean": -1.77, "tensor": [[-1.97, -0.03, 0.26], [-0.03, -1.47, 0.01], [0.16, -0.07, -1.87]]}, {"site": "O3", "mean": -1.72, "tensor": [[-1.56, -0.23, -0.16], [-0.29, -1.87, -0.42], [-0.2, -0.41, -1.74]]}, {"site": "O4", "mean": -1.79, "tensor": [[-1.57, -0.13, 0.25], [-0.13, -1.45, 0.22], [0.37, 0.29, -2.36]]}, {"site": "O5", "mean": -1.75, "tensor": [[-1.94, -0.15, -0.17], [-0.1, -1.55, -0.22], [-0.12, -0.21, -1.78]]}, {"site": "O6", "mean": -1.76, "tensor": [[-2.19, 0.2, -0.33], [0.21, -1.64, -0.1], [-0.29, -0.13, -1.44]]}]}, "ground_state": {"method": "r²SCAN+U", "program": "dft", "energy_above_hull_meV_per_atom": 0, "magnetic_order": "ferromagnetic", "kind_of_order_is_decided_in_this_method": false}, "notes_on_the_results": {"notes": ["The remaining notes are on the crystal's structure and ground state.", "The magnetic order is undecided, since the lowest states are too close to rank with confidence.", "The gap depends on the order: in r²SCAN+U and on the same k-points, another state, with opposed spins and no net moment, has a gap that is 0.07 eV wider."]}, "run_times": {"this_property": ["HSE06 single point (24 atoms, 24 k-points, spin-polarised): 32 s on 16 vCPUs (AMD EPYC).", "HSE06 DFPT permittivity and Born charges with their ground state (24 atoms, 24 k-points, further k-points of its own for the field's response, spin-polarised): 22 min on 32 vCPUs (Intel Xeon).", "Together these used 12 vCPU-hours."]}}